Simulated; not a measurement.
{"formula": "CoNiPd4", "space_group": "Cmmm", "property": "Bader charges", "method": {"name": "r²SCAN, with Bader's analysis of the density", "program": "our DFT code", "known_error": "In our tests on over 100 crystals, our DFT code's and VASP's mean charges of an element differed by 0.01 e in the median, and by about 0.3 e at most, in perchlorates, where our DFT code's match a calculation with all the electrons."}, "notes": ["A Bader charge is not an oxidation state: in a salt it's usually smaller, and in an alloy it also counts how the atoms share the space.", "Our own script averages the atoms' charges, and gives any maximum of the density on a bond between two like atoms of a non-metal or metalloid to those atoms.", "Electrons between the atoms, as in an electride, count as an atom's unless the density has a maximum there.", "The remaining notes are on the crystal's structure and ground state.", "r²SCAN puts the magnetic metals Cr, Fe and Co too low in energy beside many of their compounds, so one that has been made can seem unstable, most of all where that element is among its competing phases.", "r²SCAN can give a metal moments that are too large, or that the real one lacks, and can choose the wrong order."], "structure": {"cell": {"a": 3.845, "b": 11.148, "c": 3.853}, "sites": [["Co", "2a", 0, 0, 0], ["Ni", "2c", 0.5, 0, 0.5], ["Pd", "4i", 0, 0.3433, 0], ["Pd", "4j", 0, 0.1581, 0.5]], "relaxed_in": "r²SCAN", "starting_structure": "a guess, made by putting other elements into another crystal's structure, and relaxing or resizing it with learned potentials"}, "values": {"mean_charges_e": {"Co": 0.54, "Ni": 0.3, "Pd": -0.21}, "mean_basin_volumes_Å3": {"Co": 10.6, "Ni": 10.8, "Pd": 15.3}}, "ground_state": {"method": "r²SCAN", "program": "our DFT code", "energy_above_hull_meV_per_atom": 3, "magnetic_order": "ferromagnetic"}, "run_times": {"this_property": ["Our DFT code, r²SCAN single point with Bader charges (6 atoms, 1,280 k-points, spin-polarised): 73 s on 16 vCPUs (AMD EPYC)."]}}